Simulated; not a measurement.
{"formula": "K2NaGaAs2", "space_group": "Ibam", "property": "Seebeck coefficient against doping and temperature", "of": {"carriers": "holes"}, "method": {"name": "Boltzmann equation at a constant relaxation time, on r²SCAN's bands with spin–orbit coupling and without rVV10", "program": "The DFT code and BoltzTraP2 26.3.1", "known_error": "In our only tests with gaps over 1 eV in r²SCAN, on three oxides and TiCoSb, whose gaps reach 2.2 eV, it fell short of all 14 measured coefficients, typically by a third."}, "notes": ["BoltzTraP2 interpolated the bands from 253 k-points that symmetry leaves distinct, and misses further points near the edges by about 2 meV.", "Each mass is that of one parabolic band with as many holes and the same conductivity or Seebeck coefficient.", "While one sign of carrier conducts, the coefficient depends on how the relaxation time changes with energy, and not on its length. The second set of values has scattering in proportion to the density of states, which in doped crystals missed measurements by more, nearly always falling short, and sometimes had the wrong sign.", "Doping only moves the Fermi level in the static crystal's bands, which is crude at 10²¹ per cm³. Phonon drag and polarons are left out, and whether the crystal can be so doped or so heated isn't calculated.", "The remaining notes are on the crystal's structure and ground state.", "The gap in r²SCAN+rVV10 is typically 20 to 30% too narrow, by our tests."], "caution": "Some of these results are doubtful; see the notes after them.", "structure": {"cell": {"a": 6.671, "b": 14.743, "c": 6.535}, "sites": [["K", "8j", 0.2401, 0.1727, 0], ["Na", "4a", 0, 0, 0.25], ["Ga", "4b", 0.5, 0, 0.25], ["As", "8j", 0.2032, 0.4046, 0]], "relaxed_in": "r²SCAN+rVV10", "starting_structure": "a measured one from the Crystallography Open Database"}, "values": {"net_doping_per_cm3": [1e+18, 1e+19, 1e+20, 1e+21], "seebeck_coefficient_microvolt_per_K": {"300 K": [600, 403, 218, 81], "600 K": [714, 516, 321, 144], "900 K": [764, 574, 376, 189]}, "seebeck_coefficient_with_scattering_by_density_of_states_microvolt_per_K": {"300 K": [512, 316, 130, 9], "600 K": [630, 432, 237, 71], "900 K": [629, 502, 307, 130]}, "seebeck_coefficient_by_axis_microvolt_per_K": {"a": {"300 K": [585, 388, 200, 55], "600 K": [690, 492, 297, 121], "900 K": [746, 552, 355, 169]}, "b": {"300 K": [728, 530, 336, 121], "600 K": [773, 575, 376, 174], "900 K": [776, 606, 407, 209]}, "c": {"300 K": [629, 432, 252, 114], "600 K": [748, 549, 354, 169], "900 K": [787, 599, 401, 209]}}, "conductivity_over_relaxation_time_1e18_per_ohm_m_s": {"300 K": [0.02, 0.2, 1.8, 10], "600 K": [0.011, 0.11, 1.0, 7.9], "900 K": [0.0076, 0.076, 0.75, 6.4]}, "conductivity_over_relaxation_time_by_axis_1e18_per_ohm_m_s": {"a": {"300 K": [0.043, 0.43, 3.8, 18], "600 K": [0.02, 0.2, 1.9, 13], "900 K": [0.012, 0.12, 1.2, 9.7]}, "b": {"300 K": [0.0015, 0.015, 0.16, 2.1], "600 K": [0.0016, 0.016, 0.17, 1.6], "900 K": [0.0015, 0.014, 0.14, 1.4]}, "c": {"300 K": [0.016, 0.16, 1.4, 12], "600 K": [0.011, 0.11, 1.1, 9.6], "900 K": [0.009, 0.089, 0.89, 8.2]}}, "undoped_seebeck_coefficient_microvolt_per_K": {"900 K": -643}, "undoped_seebeck_coefficient_with_scattering_by_density_of_states_microvolt_per_K": {"900 K": -773}, "undoped_seebeck_coefficient_by_axis_microvolt_per_K": {"a": {"900 K": -406}, "b": {"900 K": -845}, "c": {"900 K": -727}}, "undoped_conductivity_over_relaxation_time_1e18_per_ohm_m_s": {"900 K": 0.0013}, "undoped_conductivity_over_relaxation_time_by_axis_1e18_per_ohm_m_s": {"a": {"900 K": 0.0013}, "b": {"900 K": 0.00073}, "c": {"900 K": 0.0018}}, "undoped_carriers_of_each_sign_per_cm3": {"900 K": 2.9e+16}, "fermi_level_below_the_valence_band_top_eV": {"300 K": [-0.12, -0.06, 0.01, 0.1], "600 K": [-0.32, -0.2, -0.07, 0.06], "900 K": [-0.54, -0.36, -0.18, 0.02]}, "conductivity_mass_in_electron_masses": {"300 K": [1.4, 1.4, 1.6, 2.7], "600 K": [2.6, 2.6, 2.7, 3.6], "900 K": [3.7, 3.7, 3.8, 4.4]}, "seebeck_mass_in_electron_masses": {"300 K": [2.3, 2.3, 2.4, 2.8], "600 K": [2.8, 2.8, 2.8, 2.9], "900 K": [2.9, 2.9, 2.9, 2.9]}, "highest_power_factor_over_relaxation_time_1e10_W_per_m_K2_s": {"300 K": 9.6, "600 K": 17, "900 K": 23}, "doping_at_that_power_factor_per_cm3": {"300 K": 3e+20, "600 K": 6e+20, "900 K": 1e+21}, "seebeck_coefficient_at_that_power_factor_microvolt_per_K": {"300 K": 150, "600 K": 176, "900 K": 189}, "gap_of_these_bands_eV": 1.46}, "ground_state": {"method": "r²SCAN+rVV10", "program": "dft", "energy_above_hull_meV_per_atom": 0, "magnetic_order": "none"}, "notes_on_the_results": {"notes": ["The bands have a gap of 1.46 eV, against a gap of 1.50 eV without spin–orbit coupling.", "Within 0.3 eV of their top, the valence bands have maxima at Γ (one valley), at a point near k = (0.3, 0, 0) (2 valleys, 0.06 eV lower), at Γ (one valley, 0.17 eV lower) and at a point near k = (0, 0, 0.27) (2 valleys, 0.21 eV lower). Here k is in the reciprocal axes of the conventional cell. Valleys with a barrier of under 15 meV between them count as one.", "At 900 K and light doping, the undoped crystal's own electrons and holes shrink the second set's values, which then hang on the gap.", "The undoped values hang on the gap, and the coefficient above all on the assumption that electrons and holes have the same relaxation time. At 900 K they hold only for a perfect crystal, since a real one's defects can outnumber so few carriers. At 300 and 600 K the gap is too wide for the sums to give them.", "The values without an axis are for grains of all orientations side by side. It can conduct under 5% as well along b as it does at best, so the coefficient there is of little use, and a few carriers of the other sign can set it.", "The highest power factor is sought among the dopings of 10¹⁷ to 10²¹ per cm³ that give the coefficient the carriers' own sign, and leave the Fermi level within 0.5 eV of the gap. At 900 K it is still rising at one of those limits."]}, "run_times": {"this_property": ["r²SCAN single point, 2 runs (12 atoms): 12 s (32 k-points) and 17 s (128 k-points) on 4 vCPUs (AMD EPYC).", "r²SCAN single point with band energies (12 atoms, 32 k-points, bands at 60 k-points): 8 s on 16 vCPUs (AMD EPYC).", "r²SCAN single point with band energies (12 atoms, 32 k-points, bands at 19 k-points): 10 s on 4 vCPUs (AMD EPYC).", "r²SCAN+SOC single point with band energies, 4 runs (12 atoms, 32 k-points): from 8 s (bands at 4 k-points) to 29 s (bands at 157 k-points) on 16 vCPUs, summing to 76 s.", "BoltzTraP2, band interpolation and Boltzmann transport (12 atoms, 9 bands, 253 irreducible k-points): 7 s on 4 vCPUs (AMD EPYC).", "BoltzTraP2, band interpolation and search for valleys (12 atoms, 9 bands, 253 irreducible k-points): 5 s on 4 vCPUs (AMD EPYC).", "Together these used 26 vCPU-minutes."]}}